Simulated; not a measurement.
{"formula": "AgSe2O5", "space_group": "Pbcn", "property": "magnetic ground state among collinear orders", "method": {"name": "r²SCAN", "program": "dft", "known_error": "On insulators without a U in our tests, it told rightly whether a magnet has a net moment or is an antiferromagnet in 124 of 135, missed measured ordered moments by 0.4 μB on average, and gave an order to 9 of 22 that really have none. Its competing phases and elements may have used any of our builds. Put on one zero, their energies agreed within 0.13 meV per atom in nine of ten, but about one magnetic run in fifty ended in another state."}, "notes": ["The moments are spins alone, and a site's is that within a sphere whose radius is about 0.4 of its atom's shortest bond.", "A label such as O2 counts that element's sites, in the structure's order."], "caution": "Some of these results are doubtful; see the notes after them.", "values": {"magnetic_order": "antiferromagnetic", "kind_of_order_is_decided_in_this_method": true, "net_moment_μB_per_formula_unit": 0.0, "site_moments_μB": {"Ag": [0.38, -0.38], "O2": [0.08, -0.08]}, "list_of_orders": [{"order": "the ground state's order (spins opposed in all of the Ag–Ag pairs at 3.52 Å, half at 6.25 Å and half at 6.62 Å)", "energy_meV_per_magnetic_atom": -30}, {"order": "spins opposed in all of the Ag–Ag pairs at 3.52 Å, all at 6.25 Å and none at 6.62 Å", "energy_meV_per_magnetic_atom": -26}, {"order": "spins opposed in all of the Ag–Ag pairs at 3.52 Å, none at 6.25 Å and all at 6.62 Å", "energy_meV_per_magnetic_atom": -25}, {"order": "spins opposed in half of the Ag–Ag pairs at 3.52 Å, half at 6.25 Å and none at 6.62 Å", "energy_meV_per_magnetic_atom": -18.0}, {"order": "parallel spins", "energy_meV_per_magnetic_atom": 0}]}, "structure": {"cell": {"a": 6.705, "b": 11.457, "c": 6.344}, "sites": [["Ag", "4c", 0, 0.0671, 0.25], ["Se", "8d", 0.1243, 0.3453, 0.0355], ["O", "4c", 0, 0.4255, 0.25], ["O", "8d", 0.1715, 0.0644, 0.5314], ["O", "8d", 0.2091, 0.228, 0.1589]], "relaxed_in": "r²SCAN", "starting_structure": "a calculated one from the Alexandria database"}, "ground_state": {"method": "r²SCAN", "program": "dft", "energy_above_hull_meV_per_atom": 47}, "notes_on_the_results": {"notes": ["By their coarse meshes of k-points, the list's energies can be several meV off.", "Another structure of this formula, one built by analogy with a form of CuSe₂O₅, in space group C2/c, lies 43 meV per atom below the crystal.", "Spins are opposed in all of the Ag–Ag pairs at 3.52 Å. The spins form (102) layers 1.4 Å apart, two up and two down.", "This is the lowest state found from 12 collinear starts. The list's distances and energies, per Ag, are from rougher runs with fewer k-points, on the structure relaxed from parallel spins. With the two compared states relaxed and with the full k-points, this state lies 38 meV per Ag below parallel spins. The list leaves out further states, from −17.4 up. In the list, the state at 0 is a metal.", "Without a U, the gap in r²SCAN of a compound with moments on an open d shell can be several times too narrow."]}}